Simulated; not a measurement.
{"step": "Si• + H₂S → Si–SH + H", "site": "a dangling bond on Si, backed by three C", "place": "0.8 Å into the 4H-SiC from interface 1, the Si face, (0001), of 4H-SiC under SiO₂", "stack": "SiO₂ on the polar faces of 4H-SiC", "series": ["a molecule that passivates one dangling bond and frees an H atom (at H183, a dangling bond on Si, backed by three C) in a stack of SiO₂ on the polar faces of 4H-SiC, by the molecule", "the step X• + H₂S → X–SH + H (X is the site's own atom), at the dangling bonds in a stack of SiO₂ on the polar faces of 4H-SiC"], "model": "The clean cell has 282 atoms and is 11.1 × 11.1 Å in the plane. It repeats 15 Å of 4H-SiC and 11 Å of amorphous SiO₂, with no vacuum. In the plane the 4H-SiC has r²SCAN's lattice constant (a = 3.078 Å). The film is one small, fully bonded network of about 2.2 g/cm³, which stands in for the glass. Interface 1 has 11 Si–O bonds to the film, with one C adatom on three Si. Interface 2 has eight C–Si and three C–O bonds to the film. The cell is one of 48 networks that were annealed by switching bonds under a model of springs, with eight H atoms on chosen sorts of site. The learned potential PET-MAD relaxed the lowest, and r²SCAN chose among eight for a low energy, a clean gap, a small field in the channel and a usual density. The cell was aged until 47 anneals and pushes with PET-MAD proposed nothing that r²SCAN put 0.01 eV lower. r²SCAN then relaxed its atoms and its period. A real interface has many local structures, and this is only one.", "method": "Plane-wave PAW DFT in our DFT code, with waves that fade out about a cutoff of 510 eV and end at 561, the one k-point (¼, ¼, ¼) and 0.01 eV of Gaussian smearing. A model of springs sketched routes for this step, with its possible partners and the sides from which they meet. A learned potential followed those, and proposed 4 routes. The meta-GGA r²SCAN took a single point at each one's top, and relaxed the ends of each, with all atoms free in a fixed lattice. It ran a climbing-image nudged elastic band of five inner images on 3 of them, and the one with about the lowest top is given, with a preference for the named bonds and for low ends. The screened hybrid HSE06 then relaxed that route's ends and band again. The values in the double range-separated hybrid HISS and the long-range corrected hybrid LC-ωPBE are single points on HSE06's structures. The values in r²SCAN+rVV10 and the GGA RPBE are single points on r²SCAN's structures. The periodic images of each stage's fitted dipole are removed by this study's own model of layered dielectrics. Every functional's start, top and end were solved with a search for lower electronic states. This is one step at one site of one model, and another mechanism can be lower. The energies have no vibrations, tunnelling or temperature.", "known_errors": "Against 10 measured activation energies of H₂'s reaction with dangling bonds and of the H's loss, with zero-point terms, HSE06 was 0.35 eV off on average (16% of their size). That missed our marks, but beat predicting no change between like cases. The others' mean misses were: HISS 0.36 eV (17%), r²SCAN 0.39 eV (18%). At the Si and Ge of a channel, its barriers counted from H₂ in the gas were on average 0.33 eV too low (21%), and its energies to free an H atom 0.48 eV too high (18%). Some of the measured barriers count from H₂ dissolved in the oxide, which could move that first error by 0.1 eV (6%) either way. Those are all in Si, SiGe, SiC or SiO₂, and no other material's, passivant's or step's energy was checked. In 162 cases drawn at random, a wider search from another seed found a top over 0.1 eV lower in r²SCAN for 11, by up to 1.05 eV (65% of its barrier). In 124 cases, VASP's r²SCAN barrier on the same structures differed by 0.01 eV on average (0.9%). A site alone was relaxed once from the clean stack's structure, with no search for lower forms. ", "notes": ["In HSE06 the path passes a well of at least 0.23 eV, so it is more than one step, and only one of its tops was climbed.", "In r²SCAN the end lies under 0.03 eV below the top, and so is hardly a minimum.", "In r²SCAN the path passes a well of at least 0.21 eV, so it is more than one step, and only one of its tops was climbed."], "conventions": "The reaction energy is the end's less the start's. Each is this route's own local minimum, with the reactants or the products side by side, and their lowest form can lie well under it. Atoms keep their numbers in the clean stack, but for added ones and the site's own H, which follow those, and z runs across the layers. Each near atom is given in one periodic image, so a bond may cross the cell's edge. An IAO charge is an atom's charge in our DFT code's intrinsic atomic orbitals.", "bonds_in_HSE06": {"broken": ["S283–H285"], "formed": ["Si171–S283"]}, "barrier_eV": {"HSE06": 1.67, "HISS": 1.7, "LC-ωPBE": 1.71, "r²SCAN": 1.6, "r²SCAN+rVV10": 1.58, "RPBE": 1.72}, "reverse_barrier_eV": {"HSE06": 0.07, "HISS": 0.11, "LC-ωPBE": 0.15, "r²SCAN": 0.02, "r²SCAN+rVV10": 0.03, "RPBE": 0.05}, "reaction_energy_eV": {"HSE06": 1.59, "HISS": 1.59, "LC-ωPBE": 1.56, "r²SCAN": 1.58, "r²SCAN+rVV10": 1.55, "RPBE": 1.67}, "eV over the neutral dangling bond alone and H₂S in the gas": {"start": {"HSE06": 0.85, "HISS": 0.77, "LC-ωPBE": 0.8, "r²SCAN": 0.63, "r²SCAN+rVV10": 0.24, "RPBE": 1.56}, "top": {"HSE06": 2.51, "HISS": 2.47, "LC-ωPBE": 2.52, "r²SCAN": 2.22, "r²SCAN+rVV10": 1.82, "RPBE": 3.28}, "end": {"HSE06": 2.44, "HISS": 2.37, "LC-ωPBE": 2.36, "r²SCAN": 2.2, "r²SCAN+rVV10": 1.79, "RPBE": 3.22}}, "agreement_of_the_functionals": {"spread_of_the_barrier": "0.14 eV, or 8% of HSE06's barrier", "all_give_the_reaction_energy_one_sign": true}, "paths": {"HSE06": {"distance_along_it_angstrom": [0.0, 1.84, 3.53, 4.74, 6.49, 8.09, 9.2], "uncorrected_energy_eV": [0.0, 0.26, 0.25, 0.03, 0.37, 1.67, 1.59], "lengths_angstrom": {"Si171–S283": [3.3, 3.49, 3.39, 3.37, 3.21, 2.26, 2.24], "S283–H285": [1.34, 1.34, 1.34, 1.34, 1.34, 2.11, 3.09]}}, "r²SCAN": {"distance_along_it_angstrom": [0.0, 2.2, 4.93, 6.49, 8.5, 10.67, 11.53], "uncorrected_energy_eV": [0.0, 0.23, 0.02, 0.15, 0.25, 1.6, 1.58], "lengths_angstrom": {"Si171–S283": [3.3, 3.5, 3.26, 3.37, 3.34, 2.27, 2.26], "S283–H285": [1.34, 1.34, 1.34, 1.34, 1.34, 2.29, 3.04]}}}, "hydrogen's_vibrations_in_r²SCAN": {"moving_atoms_with_all_others_held": ["H285"], "harmonic_modes_per_cm": {"start": [616, 839, 2625], "top": ["223i", 248, 472], "end": [231, 290, 320]}, "zero_point_energy_to_add_eV": {"barrier": {"H": -0.208, "D": -0.147}, "reverse_barrier": {"H": -0.008, "D": -0.005}, "reaction_energy": {"H": -0.201, "D": -0.142}}}, "rates": {"about": "Estimates as (kT/h) exp(−barrier/kT), with any zero-point term above, and with no entropy or tunnelling. They are for atoms that already lie as at that end, so the supply of a reactant isn't in them. A barrier under 0.15 eV has none, nor has a path with no top between its ends, or an end that is held or that lies over a dip. The isotope ratio is from the harmonic partition functions of the modes above. An error of 0.1 eV is a factor of 18 at 125 °C, and of 6 at 400 °C.", "forward at 125 °C": {"log10_per_second": {"HSE06": -5.6, "HISS": -6.0, "LC-ωPBE": -6.1, "r²SCAN": -4.7, "r²SCAN+rVV10": -4.4, "RPBE": -6.2}, "spread_in_decades": 1.8, "rate_over_that_with_D_for_every_moving_H": 4.9}, "forward at 400 °C": {"log10_per_second": {"HSE06": 2.2, "HISS": 2.0, "LC-ωPBE": 1.9, "r²SCAN": 2.7, "r²SCAN+rVV10": 2.9, "RPBE": 1.8}, "spread_in_decades": 1.1, "rate_over_that_with_D_for_every_moving_H": 2.5}}, "electrons_in_HSE06": {"gap of 4H-SiC, eV": 3.13, "start": {"iao_charges": {"S283": 0.02, "H284": 0.15, "H285": 0.13, "Si171": 0.73}, "hirshfeld_spins": {"Si171": 0.53}, "localised orbitals over the valence edge of 4H-SiC": [{"eV": 1.16, "spin": "up", "filling": 1.0, "largest_shares": {"Si171": 0.46, "C153": 0.07}}, {"eV": 3.32, "spin": "down", "filling": 0.0, "largest_shares": {"Si171": 0.38}}]}, "top": {"iao_charges": {"S283": -0.09, "H284": 0.11, "H285": -0.04, "Si171": 0.96}, "hirshfeld_spins": {"H285": 0.65, "S283": 0.12}, "localised orbitals over the valence edge of 4H-SiC": [{"eV": 0.29, "spin": "up", "filling": 1.0, "largest_shares": {"H285": 0.45, "S283": 0.23, "Si171": 0.08}}, {"eV": 3.79, "spin": "down", "filling": 0.0, "largest_shares": {"H285": 0.15, "Si171": 0.09, "S283": 0.05, "Si140": 0.02}}]}, "end": {"iao_charges": {"S283": -0.12, "H284": 0.1, "H285": 0.0, "Si171": 0.97}, "hirshfeld_spins": {"H285": 0.81}}}, "ends_in_HSE06": {"start": [{"atom": "S283", "bonds_angstrom": {"H284": 1.341, "H285": 1.341}, "bond_angles_degrees": [94.2]}, {"atom": "H284", "bonds_angstrom": {"S283": 1.341}}, {"atom": "H285", "bonds_angstrom": {"S283": 1.341}}, {"atom": "Si171", "bonds_angstrom": {"C156": 1.888, "C153": 1.895, "C155": 1.899}, "bond_angles_degrees": [109.6, 112.2, 113.5]}], "end": [{"atom": "S283", "bonds_angstrom": {"H284": 1.341, "Si171": 2.245, "Si211": 2.517}, "bond_angles_degrees": [94.5, 103.9, 116.0]}, {"atom": "H284", "bonds_angstrom": {"S283": 1.341}}, {"atom": "H285", "bonds_angstrom": {}}, {"atom": "Si171", "bonds_angstrom": {"C153": 1.875, "C155": 1.901, "C156": 1.902, "S283": 2.245}, "bond_angles_degrees": [92.7, 106.2, 110.4, 114.3, 114.5, 118.6]}]}, "near_atoms_in_HSE06_angstrom": {"start": {"H285": [-0.69, -2.85, -1.15], "S283": [-0.28, -1.71, -1.73], "O247": [-2.34, -0.7, 0.64], "H284": [-1.27, -0.97, -1.2], "O236": [1.9, 1.9, -0.03], "O281": [1.46, -2.54, 0.33], "O264": [2.29, -0.39, -1.15], "Si211": [2.24, -2.01, -1.0], "O221": [-0.1, 2.83, 1.57], "O277": [-1.78, 0.78, -2.62], "O231": [0.88, -0.5, 3.69], "O244": [-2.55, -3.4, 0.44], "H182": [-2.85, -2.84, -1.9], "O226": [2.04, -2.84, -2.4], "Si171": [1.23, -0.14, -4.21], "Si179": [-1.72, 0.63, -4.25], "C181": [-2.74, -2.84, -2.98], "C153": [-0.5, -0.66, -4.77], "Si178": [-1.14, -2.39, -4.15], "C156": [1.68, 1.61, -4.78], "Si168": [2.08, -3.02, -4.04], "C155": [2.6, -1.35, -4.73], "H191": [-0.95, -5.54, -1.05], "O190": [-1.7, 5.47, -0.14], "Si138": [-0.46, -0.63, -6.67], "Si140": [2.56, -1.35, -6.63]}, "top, those over 0.1 Å from the start": {"H285": [0.0, 0.0, 0.0], "S283": [0.52, -0.44, -1.99], "H284": [-0.68, -0.96, -2.28], "O236": [2.0, 1.92, 0.01], "O281": [1.36, -2.52, 0.23], "O264": [2.72, -0.44, -0.88], "O277": [-1.89, 0.78, -2.66], "H182": [-2.63, -2.76, -1.88], "Si171": [1.16, -0.2, -4.15], "C181": [-2.6, -2.8, -2.97], "Si178": [-1.13, -2.43, -4.26], "H191": [-0.89, -5.43, -1.0]}, "end, those over 0.1 Å from the start": {"H285": [0.34, -0.04, 1.04], "S283": [0.49, -0.49, -2.01], "H284": [-0.67, -1.07, -2.34], "O281": [1.36, -2.52, 0.22], "O264": [2.7, -0.42, -0.9], "O277": [-1.89, 0.78, -2.67], "H182": [-2.63, -2.76, -1.89], "Si171": [1.15, -0.21, -4.14], "C181": [-2.61, -2.8, -2.97], "Si178": [-1.13, -2.42, -4.27], "H191": [-0.89, -5.43, -1.0]}}, "other_routes_in_r²SCAN": ["Its top lies 1.41 eV under the given one's, and in it Si178–C181 also breaks, Si211–S283 also breaks, Si178–S283 also forms and Si171–S283 doesn't change as named.", "Its top lies 0.11 eV over the given one's."], "run_times": ["r²SCAN relaxation in our DFT code (282 atoms): 48 s on 16 vCPUs (AMD EPYC).", "r²SCAN single point with a search for lower states in our DFT code, 5 runs (281 to 284 atoms): 100 to 282 s each on 16 vCPUs (AMD EPYC, AMD EPYC 9755, Intel Xeon, Intel Xeon 6975P-C).", "sketches of the reaction's routes from a model of springs: 4 s on 2 vCPUs (AMD EPYC).", "searches for saddles and their ends with a learned potential, and not DFT (284 atoms): 81 s on one shared H100.", "r²SCAN single point in our DFT code, 4 runs (284 atoms): 77 to 93 s each on 16 vCPUs (Intel Xeon).", "r²SCAN relaxation of a reaction's end in our DFT code, 9 runs (281 to 284 atoms): 102 to 443 s each on 16 vCPUs (AMD EPYC, AMD EPYC 9755, Intel Xeon).", "r²SCAN elastic band in our DFT code, 3 runs (284 atoms): 2,227 to 4,008 s each on 16 vCPUs (AMD EPYC, Intel Xeon).", "HSE06 relaxation in our DFT code (282 atoms): 221 s on 16 vCPUs (AMD EPYC).", "HSE06 single point with a search for lower states in our DFT code, 2 runs (281 to 282 atoms): 29 to 33 s each on one H200.", "HSE06 relaxation of a reaction's end in our DFT code, 3 runs (281 to 284 atoms): 336 to 980 s each on 16 vCPUs (AMD EPYC, Intel Xeon).", "HSE06 elastic band in our DFT code (284 atoms): 10,398 s on 32 vCPUs (AMD EPYC).", "HSE06 single point with a search for lower states in our DFT code, 3 runs (284 atoms): 527 to 888 s each on 32 vCPUs (Intel Xeon).", "HISS single point with a search for lower states in our DFT code, 3 runs (284 atoms): 696 to 1,101 s each on 32 vCPUs (AMD EPYC, Intel Xeon).", "HISS single point with a search for lower states in our DFT code, 2 runs (281 to 282 atoms): 45 to 53 s each on one H200.", "RPBE single point with a search for lower states in our DFT code, 5 runs (281 to 284 atoms): 92 to 267 s each on 16 vCPUs (AMD EPYC, AMD EPYC 9755, Intel Xeon).", "r²SCAN+rVV10 single point with a search for lower states in our DFT code, 5 runs (281 to 284 atoms): 80 to 330 s each on 16 vCPUs (AMD EPYC, Intel Xeon).", "LC-ωPBE single point with a search for lower states in our DFT code, 3 runs (284 atoms): 1,539 to 2,554 s each on 32 vCPUs (AMD EPYC, Intel Xeon).", "LC-ωPBE single point with a search for lower states in our DFT code, 2 runs (281 to 282 atoms): 66 to 68 s each on one H200.", "r²SCAN displacements of hydrogen in our DFT code, 3 runs (284 atoms): 453 to 655 s each on 16 vCPUs (AMD EPYC 9755, Intel Xeon)."]}